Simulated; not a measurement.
{"formula": "SrIrGa", "space_group": "P4/nmm", "property": "relaxed structure and formation energy", "method": {"name": "r²SCAN", "program": "our DFT code", "known_error": "On alloys and other crystals with few anions or none in our tests, it missed measured formation enthalpies by 0.05 eV per atom and volumes by 1.5% on average. Its competing phases and elements may have used any of our builds. Put on one zero, their energies agreed within 0.13 meV per atom in nine of ten, but about one magnetic run in fifty ended in another state."}, "notes": ["A learned potential took the relaxation's first steps, and DFT finished it. No distortion of lower symmetry was looked for, except any that an order of spins or orbitals brings, so the crystal may be unstable against one.", "The values with spin–orbit coupling rest on a further run, with no atom moved. All the others leave it out. In our tests on six compounds, our DFT code and VASP differed by 0.01 eV per atom on average in the coupling's effect on the formation energy.", "The hull is built from a list of measured and predicted phases of these elements, in the same method. Most of those were relaxed by a learned potential and then loosely by DFT, which in a few left the potential's cell as it was.", "In our tests the cohesive energies of 22 transition metals missed by 0.4 eV per atom on average, and a compound carries its elements' errors in proportion.", "The formation energy is relative to fcc Sr (ferromagnetic in r²SCAN, unlike the real metal; the moments lower that metal by about 8 meV per Sr atom), fcc Ir and α-Ga.", "Our list of phases has no other structure of this formula, so none was compared."], "caution": "Some of these results are doubtful; see the notes after them.", "structure": {"origin_choice": 2, "cell": {"a": 4.381, "c": 7.452}, "sites": [["Sr", "2c", 0.25, 0.25, 0.3059], ["Ir", "2a", 0.75, 0.25, 0], ["Ga", "2c", 0.25, 0.25, 0.8329]], "relaxed_in": "r²SCAN", "before_relaxation": {"source": "a calculated one from the Open Quantum Materials Database", "space_group": "P4/nmm", "origin_choice": 2, "cell": {"a": 4.406, "c": 7.449}, "sites": [["Sr", "2c", 0.25, 0.25, 0.308], ["Ir", "2a", 0.75, 0.25, 0], ["Ga", "2c", 0.25, 0.25, 0.8289]]}}, "values": {"formation_energy_eV_per_atom": -0.608, "energy_above_hull_meV_per_atom": 0, "cohesive_energy_eV_per_atom": 4.53, "band_gap_eV": 0.0, "states_at_fermi_level_per_eV_per_atom": 0.12, "unenhanced_sommerfeld_coefficient_mJ_per_K2_per_mol_of_atoms": 0.29, "density_g_per_cm3": 8.12, "volume_Å3_per_atom": 23.84, "magnetic_order": "none", "formation_energy_with_spin_orbit_eV_per_atom": -0.588, "band_gap_with_spin_orbit_eV": 0.0, "states_at_fermi_level_with_spin_orbit_per_eV_per_atom": 0.26, "dimensions_of_bonding": 3, "is_polar": false, "nearest_neighbours_Å": {"Ir–Ga": 2.52, "Sr–Ir": 3.16}, "neighbours": {"Sr": "4 Ir at 3.16 Å and 6 Ga (4 at 3.27, 1 at 3.52 and 1 at 3.93 Å)", "Ir": "4 Ga at 2.52 Å, 4 Ir at 3.10 Å and 4 Sr at 3.16 Å [distorted cuboctahedron]", "Ga": "4 Ir at 2.52 Å and 6 Sr (4 at 3.27, 1 at 3.52 and 1 at 3.93 Å)"}, "shortest_distances_of_other_pairs_Å": {"Ga–Ga": 3.97}, "lowest_mixture_of_other_formulas": [{"formula": "SrIr2Ga2", "space_group": "Fddd", "share_of_atoms": 0.556, "formation_energy_eV_per_atom": -0.674, "structure_is_by_analogy": true}, {"formula": "Sr2IrGa", "space_group": "R3m", "share_of_atoms": 0.444, "formation_energy_eV_per_atom": -0.507, "structure_is_from": "OQMD"}], "energy_above_that_mixture_meV_per_atom": -8}, "notes_on_the_results": {"notes": ["The states at the Fermi level are averaged over about 0.1 eV. Its bands overlap so little that this average may be what gives it most of them, so they and the Sommerfeld coefficient are only rough.", "The relaxed crystal is itself among the listed phases, one from OQMD.", "No lower state came from starting with parallel spins.", "Any gap is under 0.05 eV, as the valence and conduction bands touch or nearly do. They are at most 0.02 eV apart.", "With spin–orbit coupling it has no gap, as the valence and conduction bands overlap by at least 0.20 eV.", "Its bands, in r²SCAN, touch or overlap only slightly, and that functional can close a real gap."]}, "run_times": {"relaxation_and_ground_state": ["The learned potential PET-MAD, first guess at the structure, which DFT may not use (6 atoms): 11 s on 4 vCPUs (AMD EPYC).", "Our DFT code, r²SCAN single point, 5 runs (6 atoms): from 7 s (216 k-points, light settings) to 13 s (640 k-points) on 4 vCPUs (AMD EPYC), summing to 52 s.", "Our DFT code, r²SCAN relaxation (6 atoms, 294 k-points, 5 steps): 13 s on 4 vCPUs (AMD EPYC).", "Our DFT code, r²SCAN single point with band energies, 3 runs (6 atoms, 300 k-points): from 9 s (bands at 17 k-points) to 16 s (bands at 160 k-points) on 4 vCPUs (AMD EPYC), summing to 38 s.", "Our DFT code, r²SCAN single point with band energies (6 atoms, 300 k-points, bands at 468 k-points): 9 s on 16 vCPUs (AMD EPYC).", "Our DFT code, r²SCAN single point with density of states (6 atoms, 128 k-points, 1,024-point k-mesh for the density of states): 13 s on 4 vCPUs (AMD EPYC).", "Our DFT code, r²SCAN+SOC single point with density of states (6 atoms, 128 k-points, 1,024-point k-mesh for the density of states): 13 s on 16 vCPUs (AMD EPYC).", "Our DFT code, r²SCAN+SOC single point with band energies (6 atoms, 128 k-points, bands at 11 k-points): 17 s on 4 vCPUs (AMD EPYC).", "Together these used 15 vCPU-minutes."]}}